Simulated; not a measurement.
{"formula": "ZnCr5S8", "space_group": "I-4m2", "property": "phonon spectrum", "method": {"name": "harmonic phonons by finite displacements in r²SCAN", "program": "The DFT code for the forces and phonopy 4.13 for the interpolation, with our own scripts for the force constants and sums", "known_error": "In our tests of r²SCAN on magnetic insulators, mostly with a U, the highest optical frequency at Γ, without any longitudinal shift, was typically 1% from the measured one and at worst 35% (17 crystals), and the entropy, which lacks the spins' part, up to 22% too low (4)."}, "notes": ["The force constants are from frozen waves at 4 distinct wavevectors, on a superlattice that is at least 14 Å across.", "The sums over the modes are given whether or not the crystal survives to each temperature, and leave out anharmonicity, thermal expansion and the spins' part.", "An instability between the calculated wavevectors could be missed, as could a weak one to a uniform strain.", "The Debye temperature is that of a Debye spectrum with the same mean frequency, and can lie far from the usual one, which rests on the sound waves.", "The dispersion's lines are in the reciprocal axes of the conventional cell, and run from Γ up to the wave that doubles the primitive cell. A point with * is interpolated, which is least sure for the lowest branches, and can make a real mode imaginary. Without the LO–TO splitting, its longitudinal modes may be too low at ζ = 0, and any interpolated point is less sure.", "Wavevectors q are in the reciprocal axes of the conventional cell.", "The remaining notes are on the crystal's structure and ground state.", "r²SCAN can choose the wrong magnetic order, or give one to a crystal that really has none."], "caution": "Some of these results are doubtful; see the notes after them.", "values": {"has_imaginary_modes": false, "highest_frequency_cm-1": 383, "optical_frequencies_at_gamma_cm-1": [109, 124, 130, 130, 135, 140, 140, 157, 157, 206, 207, 235, 235, 245, 249, 252, 252, 259, 259, 269, 294, 294, 295, 296, 301, 301, 306, 315, 317, 319, 319, 342, 346, 346, 358, 367, 367, 368, 377], "frequencies_at_zone_boundary_cm-1": {"q = (1/2, 0, 1/2)": [65, 78, 94, 103, 117, 129, 133, 137, 150, 166, 178, 181, 187, 188, 200, 232, 235, 248, 248, 257, 266, 276, 278, 283, 285, 286, 295, 296, 302, 304, 308, 321, 322, 324, 336, 346, 347, 355, 357, 367, 376, 383], "q = (1/2, 1/2, 0)": [68, 93, 100, 103, 127, 131, 139, 153, 171, 173, 176, 176, 182, 191, 193, 206, 226, 233, 250, 253, 262, 281, 282, 282, 285, 288, 298, 298, 302, 306, 312, 321, 332, 333, 339, 339, 341, 355, 361, 362, 362, 379], "q = (0, 0, 1)": [97, 97, 103, 103, 122, 124, 141, 141, 161, 167, 172, 172, 174, 176, 214, 214, 239, 242, 252, 256, 263, 275, 275, 282, 282, 289, 295, 298, 301, 301, 322, 323, 323, 337, 340, 340, 348, 353, 360, 362, 362, 374]}, "dispersion_cm-1": {"(ζ, 0, 0)": {"ζ = 0": [0, 0, 0, 109, 124, 130, 130, 135, 140, 140, 157, 157, 207, 207, 235, 235, 245, 249, 252, 252, 259, 259, 269, 294, 294, 295, 296, 301, 301, 306, 315, 317, 319, 319, 342, 346, 346, 358, 367, 367, 368, 377], "ζ = 1/2*": [72, 75, 96, 108, 124, 125, 132, 145, 146, 152, 158, 175, 186, 210, 215, 223, 231, 249, 249, 254, 257, 273, 278, 284, 284, 289, 297, 297, 304, 304, 311, 321, 322, 330, 337, 345, 350, 354, 356, 364, 375, 377], "ζ = 1": [97, 97, 103, 103, 122, 124, 141, 141, 161, 167, 172, 172, 174, 176, 214, 214, 239, 242, 252, 256, 263, 275, 275, 282, 282, 289, 295, 298, 301, 301, 322, 323, 323, 337, 340, 340, 348, 353, 360, 362, 362, 374]}, "(ζ, ζ, 0)": {"ζ = 0": [0, 0, 0, 109, 124, 130, 130, 135, 140, 140, 157, 157, 207, 207, 235, 235, 245, 249, 252, 252, 259, 259, 269, 294, 294, 295, 296, 301, 301, 306, 315, 317, 319, 319, 342, 346, 346, 358, 367, 367, 368, 377], "ζ = 1/4*": [49, 55, 99, 100, 118, 129, 129, 141, 151, 151, 155, 162, 194, 214, 217, 233, 238, 244, 251, 257, 260, 265, 267, 277, 293, 299, 299, 300, 301, 302, 315, 318, 321, 330, 340, 342, 344, 357, 362, 366, 372, 375], "ζ = 1/2": [68, 93, 100, 103, 127, 131, 139, 153, 171, 173, 176, 176, 182, 191, 193, 206, 226, 233, 250, 253, 262, 281, 282, 282, 285, 288, 298, 298, 302, 306, 312, 321, 332, 333, 339, 339, 341, 355, 361, 362, 362, 379]}, "(0, 0, ζ)": {"ζ = 0": [0, 0, 0, 109, 124, 130, 130, 135, 140, 140, 157, 157, 207, 207, 235, 235, 245, 249, 252, 252, 259, 259, 269, 294, 294, 295, 296, 301, 301, 306, 315, 317, 319, 319, 342, 346, 346, 358, 367, 367, 368, 377], "ζ = 1/2*": [58, 58, 90, 116, 122, 122, 128, 140, 140, 151, 162, 162, 196, 198, 233, 233, 243, 250, 254, 255, 258, 258, 267, 289, 289, 294, 295, 301, 301, 302, 305, 320, 320, 330, 344, 346, 346, 353, 365, 365, 371, 376], "ζ = 1": [97, 97, 103, 103, 122, 124, 141, 141, 161, 167, 172, 172, 174, 176, 214, 214, 239, 242, 252, 256, 263, 275, 275, 282, 282, 289, 295, 298, 301, 301, 322, 323, 323, 337, 340, 340, 348, 353, 360, 362, 362, 374]}}, "density_of_states": {"bin_width_cm-1": 20, "percent_of_modes": [0, 0, 1, 2, 3, 4, 8, 6, 4, 4, 4, 5, 8, 7, 12, 8, 9, 9, 8, 0]}, "mean_frequency_cm-1": 246, "mean_frequency_by_element_cm-1": {"Zn": 147, "Cr": 225, "S": 272}, "debye_temperature_of_the_mean_frequency_K": 472, "widest_gap_cm-1": 0, "zero_point_energy_meV_per_atom": 45.8, "vibrational_free_energy_meV_per_atom": {"50 K": 46, "100 K": 44, "200 K": 32, "298 K": 11, "600 K": -93, "1000 K": -290}, "vibrational_entropy_J_per_K_mol_atoms": {"50 K": 1.3, "100 K": 5.8, "200 K": 16.2, "298 K": 24.4, "600 K": 40.7, "1000 K": 53.2}, "isochoric_heat_capacity_J_per_K_mol_atoms": {"50 K": 3.3, "100 K": 10.5, "200 K": 19.0, "298 K": 22.0, "600 K": 24.1, "1000 K": 24.7}, "isochoric_specific_heat_at_298_K_J_per_g_K": 0.528, "mean_on_site_force_constant_N_per_m": {"Zn": 99, "Cr": 180, "S": 151}, "rms_displacement_along_one_axis_at_298_K_Å": {"Zn": 0.09, "Cr": 0.08, "S": 0.08}, "rms_displacement_along_one_axis_at_0_K_Å": {"Zn": 0.045, "Cr": 0.043, "S": 0.048}, "rms_displacement_by_axis_at_298_K_Å": {"Zn": {"c": 0.094, "perpendicular to c": 0.089}, "Cr": {"c": 0.088, "perpendicular to c": 0.076}, "S": {"c": 0.082, "perpendicular to c": 0.079}}}, "structure": {"cell": {"a": 7.228, "c": 9.652}, "sites": [["Zn", "2a", 0, 0, 0], ["Cr", "2c", 0, 0.5, 0.25], ["Cr", "8i", 0.2506, 0, 0.3755], ["S", "8i", 0.2195, 0, 0.6263], ["S", "8i", 0.2746, 0, 0.1282]], "relaxed_in": "r²SCAN", "starting_structure": "a calculated one from the Alexandria database"}, "ground_state": {"method": "r²SCAN", "program": "dft", "energy_above_hull_meV_per_atom": 19, "magnetic_order": "ferromagnetic"}, "notes_on_the_results": {"notes": ["With so small a gap the electrons are smeared by 0.15 eV, as a metal's are, which can put some of them across it.", "The band gap in r²SCAN is too small for Born charges, so the LO–TO splitting is left out near Γ, and the top of each band of modes may be too low. So may the highest frequency, and any gap between the bands may be too wide or not be real.", "The zone's boundary is listed only where a wave doubles the cell. The softest mode there has 54% of its kinetic energy on Cr and 41% on S. Cr moves furthest.", "The spectrum has no gap wider than 6 cm⁻¹.", "The forces are those of its calculated ferromagnetic order at 0 K.", "The remaining notes are on the crystal's structure and ground state.", "The crystal's relaxation began in space group F-43m with 14 atoms in the primitive cell, and didn't keep that symmetry.", "The gap depends on the magnetic order: on the k-points of the final runs in r²SCAN, an order with opposed spins at +6.9 meV per Cr has a gap about 0.5 eV wider than the given order's.", "Calculated moments can open a gap as narrow as this crystal's in one that is really a metal, as r²SCAN's do in TaSe₂, though a real gap may also be wider."]}, "run_times": {"this_property": ["r²SCAN single point (14 atoms, 6×6×6 k-mesh, spin-polarised): 59 s on 4 vCPUs (AMD EPYC).", "r²SCAN single point, 60 runs (spin-polarised): from 39 s (14 atoms, 6×6×6 k-mesh) to 2.3 min (28 atoms, 108 k-points) on 16 vCPUs, summing to 90 min.", "phonopy, phonon spectrum and thermal properties from given force constants (14 atoms): 3 s on 4 vCPUs (AMD EPYC).", "phonopy, phonon density of states from given force constants (14 atoms): 2 s on 4 vCPUs (AMD EPYC).", "phonopy, phonon dispersion from given force constants (14 atoms): 2 s on 4 vCPUs (AMD EPYC).", "Together these used 24 vCPU-hours."]}}